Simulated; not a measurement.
{"formula": "CoF3", "space_group": "C2/c", "property": "band gap and magnetic moments under pressure", "method": {"name": "r²SCAN+U (U = 2.3 eV on Co), from cells of slightly less and more volume with the shape and atoms relaxed, at 0 K", "program": "dft", "known_error": "In our tests of r²SCAN on nine mostly stiff crystals without moments, the gap's dE/d ln V was on average 1.0 eV from the measured one and its dE/dP 7 meV per GPa, though a soft crystal's error per GPa can be many times that, and those tests say nothing of a magnet's slopes."}, "notes": ["The remaining notes are on the crystal's structure and ground state.", "In our tests on five chlorides and bromides, the gap in r²SCAN with a U was up to 1.5 eV too narrow. We have tested no fluoride, whose gap may be several eV too narrow.", "r²SCAN+U can choose the wrong magnetic order, or give one to a crystal that really has none.", "With a U, an order of the d orbitals can distort a crystal far more than it really does."], "caution": "Some of these results are doubtful; see the notes after them.", "structure": {"cell": {"a": 8.714, "b": 4.946, "c": 5.327, "beta": 123.16}, "sites": [["Co", "4c", 0.25, 0.25, 0], ["F", "4e", 0, 0.6334, 0.25], ["F", "8f", 0.1907, 0.0495, 0.253]], "relaxed_in": "r²SCAN+U (U = 2.3 eV on Co)", "starting_structure": "a measured one from the Crystallography Open Database"}, "values": {"gap_slope_with_pressure_meV_per_GPa": null, "gap_slope_with_log_volume_eV": null, "least_direct_gap_slope_with_log_volume_eV": null, "log_moment_slope_with_log_volume": null, "hydrostatic_bulk_modulus_GPa": null}, "ground_state": {"method": "r²SCAN+U", "program": "dft", "energy_above_hull_meV_per_atom": 0, "band_gap_eV": 2.45, "magnetic_order": "antiferromagnetic"}, "notes_on_the_results": {"notes": ["Under pressure the cell has a strain that costs next to nothing, so no slope is given.", "Its elastic constants didn't settle whether the structure is mechanically stable, and these results are for it with its symmetry kept.", "The remaining notes are on the crystal's structure and ground state.", "The crystal's relaxation began in space group R-3c with 8 atoms in the primitive cell, and didn't keep that symmetry."]}, "run_times": {"this_property": ["r²SCAN+U relaxation in a fixed cell, 7 runs (8 atoms, 448 k-points, spin-polarised): from 52 s (1 step) to 10 min (8 steps) on 16 vCPUs, summing to 30 min."]}}